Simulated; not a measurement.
{"formula": "FeInGaF6", "space_group": "C2", "property": "electric field gradients and quadrupole couplings", "method": {"name": "r²SCAN+U (U = 2.5 eV on Fe)", "program": "dft", "known_error": "In our tests on 74 crystals, none a known magnet or with a U, 83 quadrupole couplings lay typically 10% from the measured ones, but small ones can be far off, and in four salts with nearly degenerate d orbitals Fe's Mössbauer splittings were mostly 1.6 to 3 times too large."}, "notes": ["The gradients are for atoms at rest. Vzz is the tensor's principal value of largest size. A coupling is the size of eQVzz/h, for the isotope's tabulated quadrupole moment Q (Stone, IAEA, INDC(NDS)-0833, 2021). A site's number counts its element's sites in the structure's order.", "Spin–orbit coupling is left out, which can move the gradients at and beside In. In our tests it moved some heavy elements' by next to nothing, and Bi's in Bi₂Se₃ by over half.", "The gradients are those of the magnetic state, whose order, uneven filling of the orbitals or slight distortion can give a site a gradient or an asymmetry that the structure's symmetry forbids. Where it makes a site's atoms differ, the largest is given. An NQR line leaves out the hyperfine field of that order, which would split it.", "The remaining notes are on the crystal's structure and ground state.", "The crystal's structure is within 0.1 Å of space group P312.", "In our tests on five chlorides and bromides, the gap in r²SCAN with a U was up to 1.5 eV too narrow. We have tested no fluoride, whose gap may be several eV too narrow.", "r²SCAN+U can choose the wrong magnetic order, or give one to a crystal that really has none.", "With a U, an order of the d orbitals can distort a crystal far more than it really does."], "caution": "Some of these results are doubtful; see the notes after them.", "values": {"sites": {"Fe": {"Vzz_1e21_V_per_m2": 18.7, "asymmetry": 0.45}, "In": {"Vzz_1e21_V_per_m2": -2.28, "asymmetry": 0.2, "isotope": "115In", "quadrupole_coupling_size_MHz": 42.6, "highest_NQR_line_MHz": 7.08}, "Ga": {"Vzz_1e21_V_per_m2": 1.09, "asymmetry": 0.09, "Vzz_axis": "at 63° to its shortest bond (to F)", "isotope": "69Ga", "quadrupole_coupling_size_MHz": 4.51, "highest_NQR_line_MHz": 2.26}, "F1": {"Vzz_1e21_V_per_m2": 7.3, "asymmetry": 0.89}, "F2": {"Vzz_1e21_V_per_m2": 7.52, "asymmetry": 0.83}, "F3": {"Vzz_1e21_V_per_m2": 7.15, "asymmetry": 0.85}}}, "structure": {"cell": {"a": 5.357, "b": 9.316, "c": 5.87, "beta": 90.08}, "sites": [["Fe", "2a", 0, 0, 0], ["In", "2b", 0, 0.6645, 0.5], ["Ga", "2a", 0, 0.3333, 0], ["F", "4c", 0.121, 0.1781, 0.8196], ["F", "4c", 0.1656, 0.47, 0.8154], ["F", "4c", 0.2027, 0.8473, 0.8228]], "relaxed_in": "r²SCAN+U (U = 2.5 eV on Fe)", "starting_structure": "a calculated one from the Alexandria database"}, "ground_state": {"method": "r²SCAN+U", "program": "dft", "energy_above_hull_meV_per_atom": 37, "magnetic_order": "ferromagnetic", "kind_of_order_is_decided_in_this_method": false}, "notes_on_the_results": {"notes": ["By Löwdin's projections, Ga's p orbital along the axis of Vzz holds 0.37 electrons, and the two across it 0.39 each on average. These counts move charge from anions to cations, so they compare only between sites with like neighbours, and to about 0.03 electron. In our tests an imbalance of under 0.2 electron followed the gradient poorly.", "Where the asymmetry is near 1, Vzz's sign and axis say little.", "The remaining notes are on the crystal's structure and ground state.", "The crystal's relaxation began in space group P312 with 9 atoms in the primitive cell, and didn't keep that symmetry.", "The magnetic order is undecided, since the lowest states are too close to rank with confidence.", "The gap depends on the order: in r²SCAN+U and on the same k-points, another state, with opposed spins and no net moment, has a gap that is 0.06 eV wider.", "The electrons with a U may settle in several states, and this is the lowest that a search found in this cell."]}, "run_times": {"this_property": ["r²SCAN+U single point with electric field gradients (9 atoms, 288 k-points, spin-polarised): 26 s on 16 vCPUs (AMD EPYC).", "r²SCAN+U single point (9 atoms, 288 k-points, spin-polarised): 31 s on 16 vCPUs (AMD EPYC).", "Together these used 15 vCPU-minutes."]}}